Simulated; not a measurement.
{"formula": "BiGaTe", "space_group": "Cm", "property": "one free layer's structure and bands, and the energy to peel it off the crystal", "method": {"name": "r²SCAN+rVV10", "program": "dft", "known_error": "In our tests its exfoliation energies lay within the wide scatter of measurements for three crystals and 35% under the one measurement for a fourth, the gaps of 11 monolayers were on average a fifth narrower than tunnelling spectra give on a substrate (which itself narrows them), and the ionisation energies of three dichalcogenides were within 0.15 eV of the usual values on a substrate, so that with the narrow gaps their affinities came out 0.4 to 0.6 eV too large, while wide-gap BN's ionisation energy was 1.5 eV too small."}, "notes": ["Energies are for each Å² that the layer has in the crystal.", "A layer's two faces differ, and the crystal's layers all point one way, so the free layer's energy includes that of the field across it, which the crystal lacks.", "Here k is in the reciprocal vectors of the layer's cell.", "The layer is polar, so its ionisation energies and affinities are for its lower face and then its upper one, by the heights in its structure.", "The layer's values leave out spin–orbit coupling, which can narrow a gap by up to about 1 eV, and move its edges, where they have Bi or Te states.", "The layer was relaxed with about 14 Å of vacuum between its images, keeping its symmetry, and wasn't tested for distortions or unstable vibrations. Its cell is converged to about 0.3% by its stress, with any steps made between relaxations in fixed cells.", "The space group and the ground state are the bulk crystal's, as are the sizes of the errors in the later notes, though their warnings about the method hold for the layer too.", "The remaining notes are on the crystal's structure and ground state.", "Without spin–orbit coupling, the gap in r²SCAN+rVV10 of a compound of Pb, Bi or Po can be far wider than the real one, as it is in PbTe and Bi₂Te₃.", "With spin–orbit coupling a gap in r²SCAN+rVV10 is usually too narrow, so it needn't be nearer the real one than the gap without."], "caution": "Some of these results are doubtful; see the notes after them.", "values": {"exfoliation_energy_meV_per_Å2": 34.6, "exfoliation_energy_meV_per_atom": 157, "layer_band_gap_eV": 1.06, "layer_gap_is_direct": null, "layer_least_direct_gap_eV": 1.14, "layer_least_direct_gap_at": "k = (0.5, 0)", "layer_ionisation_energy_eV": [5.83, 4.37], "layer_electron_affinity_eV": [4.78, 3.31], "layer_step_in_vacuum_level_eV": 1.46, "layer_magnetic_order": "none", "layer_thickness_between_outermost_nuclei_Å": 5.63, "layer_strain_when_freed_percent": {"least": -2.3, "greatest": -0.9}, "layer_spacing_in_the_crystal_Å": 6.83, "shortest_contact_between_layers_Å": 3.66}, "structure": {"free_layer": {"layer_group_in_its_standard_setting": "cm11", "cell": {"a": 4.14, "b": 6.695, "gamma": 108.01}, "columns": ["element", "x", "y", "height_Å"], "atoms": [["Bi", 0.3886, 0.7772, 1.198], ["Bi", 0.9986, 0.9972, 2.817], ["Ga", 0.4803, 0.9605, -1.39], ["Ga", 0.1662, 0.3324, 1.061], ["Te", 0.9376, 0.8753, -2.817], ["Te", 0.6791, 0.3582, -0.644]], "relaxed_in": "r²SCAN+rVV10"}, "bulk_crystal": {"cell": {"a": 12.845, "b": 4.24, "c": 7.485, "beta": 114.08}, "sites": [["Bi", "2a", 0, 0, 0], ["Bi", "2a", 0.3316, 0, 0.7766], ["Ga", "2a", 0.103, 0, 0.7369], ["Ga", "2a", 0.3358, 0, 0.4128], ["Te", "2a", 0.5561, 0, 0.489], ["Te", "2a", 0.7542, 0, 0.1849]], "relaxed_in": "r²SCAN+rVV10", "starting_structure": "a calculated one from the Alexandria database"}}, "ground_state": {"method": "r²SCAN+rVV10", "program": "dft", "energy_above_hull_meV_per_atom": 85, "magnetic_order": "none"}, "notes_on_the_results": {"notes": ["The layer's gap comes out indirect, with its valence top at k = (0.5, 0) and its conduction bottom at a point near k = (0.47, −0.21), but by under 0.1 eV, too little for the method to settle.", "The layer's gap in HSE06 isn't given, since that is set up only for a layer with a gap of its own whose two faces' vacuum levels differ by under 0.5 eV.", "In the DFT code's r²SCAN+rVV10, with no dipole correction, the layer's gap is 0.53 eV with spin–orbit coupling and 1.09 eV without. The gaps alone don't show whether it has inverted the bands. Without the dipole correction, the field of the layer's images can move both these results, so neither can be set against the 1.06 eV that it has with that correction.", "The gap with spin–orbit coupling isn't given as a value, since its run lacks a dipole correction.", "The shortest contact between the crystal's layers is Bi–Te, which may be partly a chemical bond, unlike those in the van der Waals crystals of our tests.", "The remaining notes are on the crystal's structure and ground state.", "Spin–orbit coupling takes the ground state's density of states at the Fermi level from 0.00 to 0.03 per eV per atom."]}, "run_times": {"this_property": ["r²SCAN+rVV10 single point, 7 runs (6 atoms, 384 k-points): 6 to 13 s each on 16 vCPUs (AMD EPYC), summing to 67 s.", "r²SCAN+rVV10 single point, 3 runs (6 atoms, cell with vacuum): from 15 s (15 k-points) to 28 s (64 k-points) on 4 vCPUs (Intel Xeon), summing to 66 s.", "r²SCAN+rVV10 relaxation in a fixed cell, 5 runs (6 atoms, 64 k-points, cell with vacuum): from 8 s (5 steps) to 23 s (6 steps) on 16 vCPUs, summing to 65 s.", "r²SCAN+rVV10 single point with band energies, 5 runs (6 atoms, cell with vacuum): from 8 s (24 k-points, bands at 48 k-points) to 16 s (36 k-points, bands at 48 k-points) on 16 vCPUs (AMD EPYC), summing to 54 s.", "r²SCAN+rVV10 single point with band energies (6 atoms, 36 k-points, bands at 34 k-points, cell with vacuum): 52 s on 4 vCPUs (Intel Xeon).", "r²SCAN+rVV10+SOC single point with band energies, 2 runs (6 atoms, 15 k-points, cell with vacuum): 10 s (bands at 13 k-points) and 12 s (with a search for the band edges over many further k-points) on 16 vCPUs (AMD EPYC).", "Together these used 63 vCPU-minutes."]}}